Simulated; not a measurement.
{"formula": "Na2BaTa2O7", "space_group": "I4/mmm", "property": "electric field gradients and quadrupole couplings", "method": {"name": "r²SCAN", "program": "dft", "known_error": "In our tests on 74 crystals, 83 quadrupole couplings of various elements lay typically 10% from the measured ones, and within 25% four times in five, though small ones can be far off."}, "notes": ["The gradients are for atoms at rest. Vzz is the tensor's principal value of largest size. A coupling is the size of eQVzz/h, for the isotope's tabulated quadrupole moment Q (Stone, IAEA, INDC(NDS)-0833, 2021). A site's number counts its element's sites in the structure's order.", "Spin–orbit coupling is left out, which can move the gradients at and beside Ta. In our tests it moved some heavy elements' by next to nothing, and Bi's in Bi₂Se₃ by over half.", "The remaining notes are on the crystal's structure and ground state.", "The gap in r²SCAN is typically 20 to 30% too narrow, by our tests."], "caution": "Some of these results are doubtful; see the notes after them.", "structure": {"cell": {"a": 3.986, "c": 20.611}, "sites": [["Na", "4e", 0, 0, 0.1957], ["Ba", "2a", 0, 0, 0], ["Ta", "4e", 0, 0, 0.3935], ["O", "2b", 0, 0, 0.5], ["O", "4e", 0, 0, 0.3047], ["O", "8g", 0, 0.5, 0.0984]], "relaxed_in": "r²SCAN", "starting_structure": "a calculated one, made by putting other elements into a structure from the Materials Project or the Crystallography Open Database and relaxing it with the learned potential PET-OMat"}, "values": {"sites": {"Na": {"Vzz_1e21_V_per_m2": -1.24, "asymmetry": 0.0, "Vzz_axis": "along c (towards a neighbouring O)", "isotope": "23Na", "quadrupole_coupling_size_MHz": 3.11, "highest_NQR_line_MHz": 1.55}, "Ba": {"Vzz_1e21_V_per_m2": 4.0, "asymmetry": 0.0, "isotope": "137Ba", "quadrupole_coupling_size_MHz": 22.9, "highest_NQR_line_MHz": 11.4}, "Ta": {"Vzz_1e21_V_per_m2": -9.8, "asymmetry": 0.0, "isotope": "181Ta", "quadrupole_coupling_size_MHz": 751, "highest_NQR_line_MHz": 161}, "O1": {"Vzz_1e21_V_per_m2": 2.78, "asymmetry": 0.0, "isotope": "17O", "quadrupole_coupling_size_MHz": 1.72, "highest_NQR_line_MHz": 0.516}, "O2": {"Vzz_1e21_V_per_m2": -3.3, "asymmetry": 0.0, "isotope": "17O", "quadrupole_coupling_size_MHz": 2.04, "highest_NQR_line_MHz": 0.612}, "O3": {"Vzz_1e21_V_per_m2": -2.57, "asymmetry": 0.95, "isotope": "17O", "quadrupole_coupling_size_MHz": 1.59, "highest_NQR_line_MHz": 0.424}}}, "ground_state": {"method": "r²SCAN", "program": "dft", "energy_above_hull_meV_per_atom": 27, "magnetic_order": "none"}, "notes_on_the_results": {"notes": ["Where the asymmetry is near 1, Vzz's sign and axis say little."]}, "run_times": {"this_property": ["r²SCAN single point with electric field gradients (12 atoms, 256 k-points): 6 s on 4 vCPUs (AMD EPYC)."]}}